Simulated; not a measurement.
{"formula": "SrLaTe2", "space_group": "P-3m1", "property": "relaxed structure and formation energy", "method": {"name": "r²SCAN+rVV10", "program": "dft"}, "notes": ["A learned potential took the relaxation's first steps, and DFT finished it. No distortion of lower symmetry was looked for, except any that an order of spins or orbitals brings, so the crystal may be unstable against one.", "The values with spin–orbit coupling rest on a further run, with no atom moved. All the others leave it out.", "The hull is built from a list of measured and predicted phases of these elements, in the same method. Most of those were relaxed by a learned potential and then loosely by DFT, which in a few left the potential's cell as it was.", "The states at the Fermi level are averaged over about 0.1 eV.", "A label such as Sr1 counts that element's sites, in the structure's order.", "The formation energy is relative to fcc Sr (ferromagnetic in r²SCAN+rVV10, unlike the real metal; the moments lower that metal by about 8 meV per Sr atom), double hcp La and trigonal Te.", "Our list of phases has no other structure of this formula, so none was compared."], "structure": {"cell": {"a": 4.633, "c": 22.724}, "sites": [["Sr", "1a", 0, 0, 0], ["Sr", "2d", "1/3", "2/3", 0.1709], ["La", "1b", 0, 0, 0.5], ["La", "2d", "1/3", "2/3", 0.6586], ["Te", "2c", 0, 0, 0.2568], ["Te", "2d", "1/3", "2/3", 0.4197], ["Te", "2d", "1/3", "2/3", 0.9142]], "relaxed_in": "r²SCAN+rVV10", "before_relaxation": {"source": "a calculated one from the Alexandria database", "space_group": "P-3m1", "cell": {"a": 4.658, "c": 22.839}, "sites": [["Sr", "1a", 0, 0, 0], ["Sr", "2d", "1/3", "2/3", 0.1719], ["La", "1b", 0, 0, 0.5], ["La", "2d", "1/3", "2/3", 0.6573], ["Te", "2c", 0, 0, 0.2583], ["Te", "2d", "1/3", "2/3", 0.4202], ["Te", "2d", "1/3", "2/3", 0.9137]]}}, "values": {"formation_energy_eV_per_atom": -1.929, "energy_above_hull_meV_per_atom": 12, "cohesive_energy_eV_per_atom": 4.72, "band_gap_eV": 0.0, "states_at_fermi_level_per_eV_per_atom": 0.39, "unenhanced_sommerfeld_coefficient_mJ_per_K2_per_mol_of_atoms": 0.92, "density_g_per_cm3": 5.68, "volume_Å3_per_atom": 35.2, "magnetic_order": "none", "formation_energy_with_spin_orbit_eV_per_atom": -1.922, "band_gap_with_spin_orbit_eV": 0.0, "states_at_fermi_level_with_spin_orbit_per_eV_per_atom": 0.39, "dimensions_of_bonding": 3, "is_polar": false, "nearest_neighbours_Å": {"La–Te": 3.21, "Sr–Te": 3.3}, "neighbours": {"Sr1 and Sr2": "6 Te at 3.30 to 3.31 Å [SrTe₆ octahedron]", "La1 and La2": "6 Te at 3.21 to 3.29 Å [LaTe₆ octahedron]", "Te1": "3 La at 3.29 Å and 3 Sr at 3.31 Å", "Te2": "6 La (3 at 3.21 and 3 at 3.24 Å)", "Te3": "6 Sr (3 at 3.30 and 3 at 3.31 Å)"}, "lowest_mixture_of_other_formulas": [{"formula": "LaTe", "space_group": "Fm-3m", "share_of_atoms": 0.5, "formation_energy_eV_per_atom": -1.842, "structure_is_from": "the Materials Project"}, {"formula": "SrTe", "space_group": "Fm-3m", "share_of_atoms": 0.5, "formation_energy_eV_per_atom": -2.04, "structure_is_from": "the Materials Project"}], "energy_above_that_mixture_meV_per_atom": 12}, "notes_on_the_results": {"notes": ["Through its 6 Te, Sr1 shares edges with 12 Sr, and corners with 6 Sr (Sr–Te–Sr 180°). Through its 6 Te, Sr2 shares edges with 9 Sr and 3 La, and corners with 3 Sr (Sr–Te–Sr 180°) and 3 La. Through its 6 Te, La1 shares edges with 12 La, and corners with 6 La (La–Te–La 179°). Through its 6 Te, La2 shares edges with 3 Sr and 9 La, and corners with 3 Sr and 3 La (La–Te–La 179°).", "The relaxed crystal is itself among the listed phases, one from Alexandria.", "No lower state came from starting with parallel or opposed spins."], "on_the_method": {"known_error": "On compounds with a large volume per atom in our tests, it missed measured formation enthalpies by 0.06 eV per atom and volumes by 1.7% on average. Its competing phases and elements may have used any of our builds. Put on one zero, their energies agreed within 0.13 meV per atom in nine of ten, but about one magnetic run in fifty ended in another state."}}, "run_times": {"relaxation_and_ground_state": ["The learned potential PET-MAD, first guess at the structure, which DFT may not use (12 atoms): 9 s on 4 vCPUs (AMD EPYC).", "r²SCAN+rVV10 single point, 3 runs (12 atoms): from 14 s (128 k-points, light settings) to 16 s (144 k-points, light settings) on 4 vCPUs (AMD EPYC), summing to 46 s.", "r²SCAN+rVV10 single point, 7 runs (spin-polarised, light settings): from 9 s (12 atoms, 144 k-points) to 34 s (24 atoms, 64 k-points) on 16 vCPUs, summing to 1.9 min.", "r²SCAN+rVV10 relaxation, 2 runs (12 atoms): 11 s (324 k-points, 2 steps) and 14 s (144 k-points, 6 steps) on 16 vCPUs (AMD EPYC).", "r²SCAN+rVV10 single point with band energies (12 atoms, 144 k-points, bands at 79 k-points): 16 s on 16 vCPUs (AMD EPYC).", "r²SCAN+rVV10 single point with density of states (12 atoms, 98 k-points, 784-point k-mesh for the density of states): 20 s on 16 vCPUs (AMD EPYC).", "r²SCAN+rVV10+SOC single point with density of states (12 atoms, 98 k-points, 784-point k-mesh for the density of states): 55 s on 16 vCPUs (AMD EPYC).", "Together these used 66 vCPU-minutes."]}}